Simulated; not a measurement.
{"formula": "Hf2Ni2Ir", "space_group": "P4/mbm", "property": "orbital make-up of the electronic states", "method": {"name": "r²SCAN, with Löwdin's projections of the states", "program": "our DFT code", "known_error": "In our tests on 61 crystals, our DFT code and VASP agreed within 0.05 eV on a centre and 1 point on a share nine times in ten, but another choice of orbitals often changes a share by 10 to 60% of itself, and typically moves a centre by 0.1 eV, or by 0.3 for an early metal's d and 0.7 for a metal's p."}, "notes": ["Our DFT code projects the states on free atoms' orbitals, made orthogonal by Löwdin's method, and our own script averages over energy, so counts and shares are approximate.", "A shell's centre is the mean energy of the middle 80% of its filled states, over all its element's atoms, and its marks are the means around their 10% and 90% points. Its count includes its share of the bonds, so a formally empty shell has one too.", "Energies are from the Fermi level, and states are counted down to −12 eV, or −17 for Hf 5d. A shell may have gaps between its marks, so its centre is a mean and needn't be a level. Weight in a distant band can pull a mark far out, and the centre too.", "Densities of states are of both spins, and are converged to about 5%, except beside narrow peaks and in dips. Those at the Fermi level are averaged over about 0.1 eV, so beside a steep edge they take in its tail.", "The rest of the states lies in shells that aren't named, such as most elements' outer s, or in no orbital, as between the atoms. Most metals' empty p shells aren't projected on, so their neighbours' counts and shares take in part of that weight.", "These states are calculated without spin–orbit coupling, which would split Hf 5d and Ir 5d."], "values": {"filled_shells": {"Hf 5d": {"electrons_per_atom": 3.1, "centre_eV": -2.81, "lower_mark_eV": -5.0, "upper_mark_eV": -0.3}, "Ni 3d": {"electrons_per_atom": 8.8, "centre_eV": -2.36, "lower_mark_eV": -3.8, "upper_mark_eV": -1.0}, "Ir 5d": {"electrons_per_atom": 8.0, "centre_eV": -2.65, "lower_mark_eV": -4.4, "upper_mark_eV": -1.0}}, "states_at_the_fermi_level_per_eV_per_atom": 0.86, "mean_states_per_eV_per_atom_in_ranges_from_the_fermi_level": {"−1.5 to 0 eV": 1.01, "−0.3 to 0 eV": 0.86, "0 to 0.3 eV": 0.75, "0 to 1.5 eV": 0.51}, "shares_at_the_fermi_level_percent": {"Hf 5d": 48, "Ni 3d": 24, "Ir 5d": 10, "the rest": 18}, "states_at_the_fermi_level_per_eV_per_atom_of_its_element": {"Hf 5d": 1.03, "Ni 3d": 0.51, "Ir 5d": 0.45}}, "structure": {"cell": {"a": 6.856, "c": 3.217}, "sites": [["Hf", "4g", 0.1824, 0.6824, 0], ["Ni", "4h", 0.3797, 0.8797, 0.5], ["Ir", "2b", 0, 0, 0.5]], "relaxed_in": "r²SCAN", "starting_structure": "a calculated one from the Alexandria database"}, "ground_state": {"method": "r²SCAN", "program": "our DFT code", "energy_above_hull_meV_per_atom": 87, "magnetic_order": "none"}, "notes_on_the_results": {"notes": ["Within 1.5 eV of the Fermi level the density of states, per eV and atom and averaged over about 0.1 eV, is highest (2.01) at the lower end of that range. Within 1.5 eV of the Fermi level it is lowest (0.29) at +0.60 eV."]}, "run_times": {"this_property": ["Our DFT code, r²SCAN single point with density of states (10 atoms, 275 k-points, 2,000-point k-mesh for the density of states): 39 s on 16 vCPUs (Intel Xeon)."]}}